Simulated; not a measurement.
{"formula": "NaLuS2", "space_group": "R-3m", "property": "relaxed structure and formation energy", "method": {"name": "r²SCAN", "program": "dft", "known_error": "On compounds other than oxides and halides in our tests, it missed measured formation enthalpies by 0.06 eV per atom and volumes by 1.6% on average. Its competing phases and elements may have used any of our builds. Put on one zero, their energies agreed within 0.13 meV per atom in nine of ten, but about one magnetic run in fifty ended in another state."}, "notes": ["A learned potential took the relaxation's first steps, and DFT finished it. No distortion of lower symmetry was looked for, except any that an order of spins or orbitals brings, so the crystal may be unstable against one.", "The hull is built from a list of measured and predicted phases of these elements, in the same method. Most of those were relaxed by a learned potential and then loosely by DFT, which in a few left the potential's cell as it was.", "The formation energy is relative to bcc Na, hcp Lu (ferromagnetic in r²SCAN, unlike the real metal; the moments lower that metal by about 25 meV per Lu atom) and orthorhombic S₈.", "The gap in r²SCAN is typically 20 to 30% too narrow, by our tests."], "values": {"formation_energy_eV_per_atom": -2.106, "energy_above_hull_meV_per_atom": 0, "cohesive_energy_eV_per_atom": 4.93, "band_gap_eV": 2.68, "gap_is_direct": false, "least_direct_gap_eV": 3.67, "density_g_per_cm3": 5.04, "volume_Å3_per_atom": 21.6, "magnetic_order": "none", "dimensions_of_bonding": 3, "is_polar": false, "nearest_neighbours_Å": {"Lu–S": 2.69, "Na–S": 2.89}, "neighbours": {"Na": "6 S at 2.89 Å [NaS₆ octahedron, angles 84 to 96°]", "Lu": "6 S at 2.69 Å [LuS₆ octahedron]", "S": "3 Lu at 2.69 Å and 3 Na at 2.89 Å"}, "shortest_distances_of_other_pairs_Å": {"Na–Na": 3.89, "Lu–Lu": 3.89, "Na–Lu": 3.99}, "lowest_mixture_of_other_formulas": [{"formula": "Lu2S3", "space_group": "Fddd", "share_of_atoms": 0.625, "formation_energy_eV_per_atom": -2.325, "structure_is_by_analogy": true}, {"formula": "Na2S", "space_group": "Fm-3m", "share_of_atoms": 0.375, "formation_energy_eV_per_atom": -1.274, "structure_is_from": "the Materials Project"}], "energy_above_that_mixture_meV_per_atom": -175}, "measured": ["Measured at 300 K: a = 3.891 Å and c = 19.850 Å (Fábry et al., Acta Crystallographica C, 2014; COD 2019541). The relaxed volume is 0.4% smaller. In the measured cell, the relaxed fractional coordinates put every atom within 0.01 Å of its measured place.", "Measured: volume 21.49 Å³/atom (293 K, diffraction).", "Measured: volume 21.69 Å³/atom (300 K, diffraction)."], "structure": {"cell": {"a": 3.886, "c": 19.825}, "sites": [["Na", "3a", 0, 0, 0], ["Lu", "3b", 0, 0, 0.5], ["S", "6c", 0, 0, 0.2414]], "relaxed_in": "r²SCAN", "before_relaxation": {"source": "a measured one from the Crystallography Open Database", "space_group": "R-3m", "cell": {"a": 3.891, "c": 19.85}, "sites": [["Na", "3a", 0, 0, 0], ["Lu", "3b", 0, 0, 0.5], ["S", "6c", 0, 0, 0.2415]]}}, "notes_on_the_results": {"notes": ["Through its 6 S, Na shares edges with 6 Na and 6 Lu, and corners with 6 Lu. Through its 6 S, Lu shares edges with 6 Na and 6 Lu, and corners with 6 Na.", "Another structure of this formula, one built by analogy with a form of CsLuS₂, in space group P6_3/mmc, lies 24 meV per atom above the crystal.", "The relaxed crystal is itself among the listed phases, one from the Materials Project, and the Materials Project or the COD lists a sample in its space group.", "No moments survive from a start with parallel spins.", "The band gap is indirect, from Γ to the zone-boundary point k = (0, 0.5, 1). The least direct gap lies at the zone-boundary point k = (0, 0.5, 1). Here k is in the reciprocal axes of the conventional cell."]}, "run_times": {"relaxation_and_ground_state": ["r²SCAN single point, 2 runs (4 atoms): 5 s (108 k-points, spin-polarised) and 6 s (500 k-points) on 4 vCPUs (Intel Xeon).", "r²SCAN relaxation (4 atoms, 108 k-points, 5 steps): 5 s on 4 vCPUs (Intel Xeon 6975P-C).", "r²SCAN single point with band energies, 2 runs (4 atoms, 108 k-points): 4 s (bands at 8 k-points) and 5 s (bands at 88 k-points) on 4 vCPUs (Intel Xeon).", "Together these used 1.7 vCPU-minutes."]}}